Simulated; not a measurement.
{"series": "GaN with n Mg on cation sites and n Ti on cation sites, in a cell of 48 formula units, as a film at -2% strain", "what_changes": "the number n", "about": "These values are gathered from the members' own records, and the series may have further members that aren't given here. A pair of members is compared in the methods that have both. The methods disagree on it if two put it in opposite orders, each by more than any stated margin, and it's otherwise too close to tell if one is within that margin. Signs are counted likewise. A percentage is null where the mean size is within the margin. Agreement between methods doesn't show that they're right.", "quantities": [{"quantity": "the wurtzite phase's gap, in eV", "methods_and_checks": ["DFT, from structures that the learned potential PET-MAD proposed. Each semilocal functional has its own relaxations, and any other method is a single point on those of r²SCAN+rVV10. A film is a bulk cell, strained from its own composition's stress-free wurtzite phase. The gap counts a defect's level. The nearest checks against measurements follow. The HSE06 gap, against AlScN, AlBN, AlYN and ZnMgO films: 12% off on 13 values (mark 10%); the changes are 39% off; 7 of 8 go the right way. This missed our marks."], "members": [{"member": "n = 0 (Ga48N48)", "r²SCAN+rVV10": 2.44, "r²SCAN": 2.43, "PBEsol": 1.95, "LDA": 2.18, "HSE06": 3.35, "G₀W₀@r²SCAN": 3.72}, {"member": "n = 4 (Ga40Mg4Ti4N48)", "r²SCAN+rVV10": 1.97, "r²SCAN": 1.99, "PBEsol": 1.68, "LDA": 1.64, "HSE06": 2.86}, {"member": "n = 8 (Ga32Mg8Ti8N48)", "r²SCAN+rVV10": 1.74, "r²SCAN": 1.75, "PBEsol": 1.46, "LDA": 1.42, "HSE06": 2.63}], "agreement": {"margin": 0.03, "all methods": {"on_each_member's_sign": {"agree": 3, "disagree": 0}, "on_each_pair's_order": {"agree": 3, "disagree": 0}}, "r²SCAN against r²SCAN+rVV10": {"on_each_member's_sign": {"agree": 3, "disagree": 0}, "on_each_pair's_order": {"agree": 3, "disagree": 0}, "mean_difference": 0.00667, "mean_absolute_difference_as_percent_of_the_mean_size": 0.7, "mean_absolute_difference_in_changes_between_members_as_percent_of_their_mean_size": 4.3}, "PBEsol against r²SCAN+rVV10": {"on_each_member's_sign": {"agree": 3, "disagree": 0}, "on_each_pair's_order": {"agree": 3, "disagree": 0}, "mean_difference": -0.353, "mean_absolute_difference_as_percent_of_the_mean_size": 17.2, "mean_absolute_difference_in_changes_between_members_as_percent_of_their_mean_size": 30.0}, "LDA against r²SCAN+rVV10": {"on_each_member's_sign": {"agree": 3, "disagree": 0}, "on_each_pair's_order": {"agree": 3, "disagree": 0}, "mean_difference": -0.303, "mean_absolute_difference_as_percent_of_the_mean_size": 14.8, "mean_absolute_difference_in_changes_between_members_as_percent_of_their_mean_size": 10.0}, "HSE06 against r²SCAN+rVV10": {"on_each_member's_sign": {"agree": 3, "disagree": 0}, "on_each_pair's_order": {"agree": 3, "disagree": 0}, "mean_difference": 0.897, "mean_absolute_difference_as_percent_of_the_mean_size": 43.7, "mean_absolute_difference_in_changes_between_members_as_percent_of_their_mean_size": 2.9}}}, {"quantity": "the barrier to uniform reversal by the layered hexagonal structure, in meV per formula unit", "methods_and_checks": ["DFT, from structures that the learned potential PET-MAD proposed. Each semilocal functional has its own relaxations, and any other method is a single point on those of r²SCAN+rVV10. A film is a bulk cell, strained from its own composition's stress-free wurtzite phase. A barrier is its top over the starting state, so it leaves out the larger climb from any lower structure on the way. Barriers have no measured values. The nearest checks against measurements follow, for r²SCAN+rVV10. The steepest slope of a uniform reversal's energy against its polarisation, in stress-free cells, against alloy films' coercive fields: 4.0 times as large on 9 values (mark 50%). This missed our marks. In clamped AlScN it's 6 times. Films switch by nuclei and moving walls. That slope's relative changes, against those of coercive fields: the changes are 39% off; 12 of 14 go the right way. This met our marks."], "members": [{"member": "n = 0 (Ga48N48)", "r²SCAN+rVV10": 705.4, "r²SCAN": 683.9, "PBEsol": 672.4, "LDA": 710.8, "HSE06": 693.9, "RPA@r²SCAN": 721.7}, {"member": "n = 4 (Ga40Mg4Ti4N48)", "r²SCAN+rVV10": 574.2, "r²SCAN": 563.0, "PBEsol": 545.7, "LDA": 573.0, "HSE06": 571.7}, {"member": "n = 8 (Ga32Mg8Ti8N48)", "r²SCAN+rVV10": 497.4, "r²SCAN": 490.0, "PBEsol": 469.8, "LDA": 490.5, "HSE06": 497.5}], "agreement": {"margin": 2.0, "all methods": {"on_each_member's_sign": {"agree": 3, "disagree": 0}, "on_each_pair's_order": {"agree": 3, "disagree": 0}}, "r²SCAN against r²SCAN+rVV10": {"on_each_member's_sign": {"agree": 3, "disagree": 0}, "on_each_pair's_order": {"agree": 3, "disagree": 0}, "mean_difference": -13.4, "mean_absolute_difference_as_percent_of_the_mean_size": 2.3, "mean_absolute_difference_in_changes_between_members_as_percent_of_their_mean_size": 6.8}, "PBEsol against r²SCAN+rVV10": {"on_each_member's_sign": {"agree": 3, "disagree": 0}, "on_each_pair's_order": {"agree": 3, "disagree": 0}, "mean_difference": -29.7, "mean_absolute_difference_as_percent_of_the_mean_size": 5.0, "mean_absolute_difference_in_changes_between_members_as_percent_of_their_mean_size": 2.6}, "LDA against r²SCAN+rVV10": {"on_each_member's_sign": {"agree": 3, "disagree": 0}, "on_each_pair's_order": {"agree": 3, "disagree": 0}, "mean_difference": -0.9, "mean_absolute_difference_as_percent_of_the_mean_size": 0.8, "mean_absolute_difference_in_changes_between_members_as_percent_of_their_mean_size": 5.9}, "HSE06 against r²SCAN+rVV10": {"on_each_member's_sign": {"agree": 3, "disagree": 0}, "on_each_pair's_order": {"agree": 3, "disagree": 0}, "mean_difference": -4.63, "mean_absolute_difference_as_percent_of_the_mean_size": 0.8, "mean_absolute_difference_in_changes_between_members_as_percent_of_their_mean_size": 5.6}}}, {"quantity": "the barrier on the lowest free path found, in meV per formula unit", "methods_and_checks": ["DFT, from structures that the learned potential PET-MAD proposed. Each semilocal functional has its own relaxations, and any other method is a single point on those of r²SCAN+rVV10. A film is a bulk cell, strained from its own composition's stress-free wurtzite phase. A barrier is its top over the starting state, so it leaves out the larger climb from any lower structure on the way. On a free path the rows of atoms needn't reverse in step, so its barrier depends on the cell's size. The main method is r²SCAN+rVV10. The other methods have only the saddle that is highest in the main one. Barriers have no measured values. The nearest checks against measurements follow, for r²SCAN+rVV10. The steepest slope of a uniform reversal's energy against its polarisation, in stress-free cells, against alloy films' coercive fields: 4.0 times as large on 9 values (mark 50%). This missed our marks. In clamped AlScN it's 6 times. Films switch by nuclei and moving walls. That slope's relative changes, against those of coercive fields: the changes are 39% off; 12 of 14 go the right way. This met our marks."], "members": [{"member": "n = 0 (Ga48N48)", "r²SCAN+rVV10": 141.5, "r²SCAN": 133.8, "PBEsol": 132.8, "LDA": 142.3, "HSE06": 131.4}, {"member": "n = 4 (Ga40Mg4Ti4N48)", "r²SCAN+rVV10": 114.4, "r²SCAN": 107.9, "PBEsol": 106.6, "LDA": 113.9, "HSE06": 104.9}, {"member": "n = 8 (Ga32Mg8Ti8N48)", "r²SCAN+rVV10": 103.4, "r²SCAN": 97.6, "PBEsol": 96.1, "LDA": 103.1, "HSE06": 94.4}], "agreement": {"margin": 2.0, "all methods": {"on_each_member's_sign": {"agree": 3, "disagree": 0}, "on_each_pair's_order": {"agree": 3, "disagree": 0}}, "r²SCAN against r²SCAN+rVV10": {"on_each_member's_sign": {"agree": 3, "disagree": 0}, "on_each_pair's_order": {"agree": 3, "disagree": 0}, "mean_difference": -6.67, "mean_absolute_difference_as_percent_of_the_mean_size": 5.6, "mean_absolute_difference_in_changes_between_members_as_percent_of_their_mean_size": 5.0}, "PBEsol against r²SCAN+rVV10": {"on_each_member's_sign": {"agree": 3, "disagree": 0}, "on_each_pair's_order": {"agree": 3, "disagree": 0}, "mean_difference": -7.93, "mean_absolute_difference_as_percent_of_the_mean_size": 6.6, "mean_absolute_difference_in_changes_between_members_as_percent_of_their_mean_size": 3.7}, "LDA against r²SCAN+rVV10": {"on_each_member's_sign": {"agree": 3, "disagree": 0}, "on_each_pair's_order": {"agree": 3, "disagree": 0}, "mean_difference": 0.0, "mean_absolute_difference_as_percent_of_the_mean_size": 0.4, "mean_absolute_difference_in_changes_between_members_as_percent_of_their_mean_size": 3.4}, "HSE06 against r²SCAN+rVV10": {"on_each_member's_sign": {"agree": 3, "disagree": 0}, "on_each_pair's_order": {"agree": 3, "disagree": 0}, "mean_difference": -9.53, "mean_absolute_difference_as_percent_of_the_mean_size": 8.0, "mean_absolute_difference_in_changes_between_members_as_percent_of_their_mean_size": 2.9}}}, {"quantity": "the polarisation that reverses by the layered hexagonal structure, in μC/cm²", "methods_and_checks": ["DFT, from structures that the learned potential PET-MAD proposed. Each semilocal functional has its own relaxations, and any other method is a single point on those of r²SCAN+rVV10. A film is a bulk cell, strained from its own composition's stress-free wurtzite phase. The nearest checks against measurements follow, for r²SCAN+rVV10. The polarisation, against the remanent one of AlScN, AlBN, AlYN, AlGdN, GaScN and ZnMgO films: 7% off on 15 values (mark 10%); the changes are 37% off; 6 of 6 go the right way. This met our marks."], "members": [{"member": "n = 0 (Ga48N48)", "r²SCAN+rVV10": 142.6, "r²SCAN": 142.0, "PBEsol": 141.9, "LDA": 145.2}, {"member": "n = 4 (Ga40Mg4Ti4N48)", "r²SCAN+rVV10": 139.5, "r²SCAN": 138.7, "PBEsol": 139.2, "LDA": 142.1}, {"member": "n = 8 (Ga32Mg8Ti8N48)", "r²SCAN+rVV10": 136.0, "r²SCAN": 135.4, "PBEsol": 135.8, "LDA": 138.6}], "agreement": {"margin": 0.3, "all methods": {"on_each_member's_sign": {"agree": 3, "disagree": 0}, "on_each_pair's_order": {"agree": 3, "disagree": 0}}, "r²SCAN against r²SCAN+rVV10": {"on_each_member's_sign": {"agree": 3, "disagree": 0}, "on_each_pair's_order": {"agree": 3, "disagree": 0}, "mean_difference": -0.667, "mean_absolute_difference_as_percent_of_the_mean_size": 0.5, "mean_absolute_difference_in_changes_between_members_as_percent_of_their_mean_size": 3.0}, "PBEsol against r²SCAN+rVV10": {"on_each_member's_sign": {"agree": 3, "disagree": 0}, "on_each_pair's_order": {"agree": 3, "disagree": 0}, "mean_difference": -0.4, "mean_absolute_difference_as_percent_of_the_mean_size": 0.3, "mean_absolute_difference_in_changes_between_members_as_percent_of_their_mean_size": 7.6}, "LDA against r²SCAN+rVV10": {"on_each_member's_sign": {"agree": 3, "disagree": 0}, "on_each_pair's_order": {"agree": 3, "disagree": 0}, "mean_difference": 2.6, "mean_absolute_difference_as_percent_of_the_mean_size": 1.9, "mean_absolute_difference_in_changes_between_members_as_percent_of_their_mean_size": 0.0}}}]}